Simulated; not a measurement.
{"formula": "Yb2Ti2O7", "space_group": "Fd-3m", "property": "effective masses", "method": {"name": "r²SCAN without spin–orbit coupling or phonons, as the bare bands' conductivity masses, averaged over each edge's carriers at 300 K", "program": "The DFT code and BoltzTraP2 26.3.1", "known_error": "We have no test on magnets or on bands as narrow as its electrons', whose masses depend strongly on the functional, and whose real carriers often hop as small polarons."}, "notes": ["The distance to the next band is the least at one k-point, among the states within 0.1 eV of the edge.", "A density-of-states mass is that of one band with both spins which would hold as many carriers.", "Spin–orbit coupling on its heavy atoms can change the masses markedly.", "The moments are held in their order, which a real crystal may have lost at 300 K. Another order, even of nearly the same energy, can halve or double a heavy mass.", "The remaining notes are on the crystal's structure and ground state.", "r²SCAN binds trivalent Yb too weakly, by about 0.6 eV for each Yb atom beyond its usual error, and divalent YbCl₂ by 0.4, in our tests against measurement. It also puts Yb's filled 4f levels too high, which narrows the gap of a compound of divalent Yb or closes it.", "Beside the open 4f shell of trivalent Ce, Eu or Yb, the gap in r²SCAN usually opens at the 4f levels, and was 4 to 8 times too narrow in our tests on five oxides.", "With spin–orbit coupling a gap in r²SCAN is usually too narrow, so it needn't be nearer the real one than the gap without.", "r²SCAN can choose the wrong magnetic order, or give one to a crystal that really has none."], "caution": "Some of these results are doubtful; see the notes after them.", "structure": {"origin_choice": 2, "cell": {"a": 10.016}, "sites": [["Yb", "16c", 0, 0, 0], ["Ti", "16d", 0.5, 0.5, 0.5], ["O", "8a", 0.125, 0.125, 0.125], ["O", "48f", 0.4185, 0.125, 0.125]], "relaxed_in": "r²SCAN", "starting_structure": "a measured one from the Crystallography Open Database"}, "values": {"electron_mass_mₑ": 18, "electron_density_of_states_mass_mₑ": 7.4, "effective_density_of_conduction_states_at_300_K_per_cm3": 5.1e+20, "conduction_bottom_at": "Γ", "distance_to_the_next_conduction_band_of_its_spin_eV": 0.0, "distance_to_the_conduction_bottom_of_the_other_spin_eV": 2.29, "hole_mass_mₑ": 2.6, "hole_density_of_states_mass_mₑ": 3.2, "effective_density_of_valence_states_at_300_K_per_cm3": 1.4e+20, "valence_top_at": "Γ", "distance_to_the_next_valence_band_of_its_spin_eV": 0.0, "distance_to_the_valence_top_of_the_other_spin_eV": 0.22}, "ground_state": {"method": "r²SCAN", "program": "dft", "energy_above_hull_meV_per_atom": 0, "magnetic_order": "ferromagnetic", "kind_of_order_is_decided_in_this_method": false}, "notes_on_the_results": {"notes": ["Three bands of one spin meet at the valence top.", "The gap of these bands, 0.67 eV, is well under HSE06's, 4.15, so their edges may be other states than the real ones, or have other shapes.", "The remaining notes are on the crystal's structure and ground state.", "The magnetic order is undecided, since the lowest states are too close to rank with confidence.", "The gap depends on the order: in r²SCAN and on the same k-points, another state, with opposed spins and no net moment, has a gap that is 0.08 eV wider."]}, "run_times": {"this_property": ["r²SCAN single point with band energies, 7 runs (22 atoms, 6×6×6 k-mesh, spin-polarised): from 23 s (bands at 16 k-points) to 60 s (bands at 160 k-points) on 16 vCPUs (AMD EPYC), summing to 4.9 min.", "BoltzTraP2, band interpolation and Boltzmann transport (22 atoms, 15 bands, 96 irreducible k-points): 7 s on 4 vCPUs (AMD EPYC).", "Together these used 78 vCPU-minutes."]}}